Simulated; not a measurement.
{"formula": "Ce3Ga3Ge2O10S3", "space_group": "C2", "property": "relaxed structure and ground state", "method": {"name": "r²SCAN+D4", "program": "dft", "in_general": "The crystal is relaxed with density functional theory in a plane-wave PAW code, using r²SCAN+D4, with spin. That is r²SCAN, a meta-GGA functional, with the D4 correction for dispersion forces. DFT starts from a learned potential's guess (PET-MAD or PET-OMat) where that lies near the starting structure, and from the starting structure too where the guess goes far. A few collinear magnetic orders are tried wherever a moment survives, and the relaxation keeps the starting symmetry unless such an order lowers it. All this is at 0 K, for perfectly ordered crystals, without zero-point energy, spin–orbit coupling or a Hubbard U. D4 adds an attraction between pairs of atoms, whose strength goes by their elements, their numbers of neighbours and their estimated charges, and a term for triples. For many elements the pairs' strength can change abruptly with the number of neighbours, which put steps of up to 40 meV per atom in the energies of their measured crystals as we scaled the cells. Such steps turned up with Be, Na, Mg, K, Ca, Cr, Mn, Fe, Co, Ni, Rb, Sr, Tc, Ru, Pd, In, Sn, Cs, Ba, Eu, Re, Os, Tl and Pb, though seldom with some of them. Smaller ones, of up to about 7 meV per atom, also turned up with some of the other elements, most often Mo and W.", "caveats": ["The starting structure is from Yan et al., Dalton Transactions, 2025, doi:10.1039/d5dt01100k."]}, "notes": ["r²SCAN leaves the 4f electron of trivalent Ce at the Fermi level, which can make an insulator a metal. A partly filled 4f shell has several states in r²SCAN, and a calculation can end in one that is up to 0.1 eV per atom above the lowest."], "caution": "Some of these results are doubtful; see the notes after them.", "values": {"volume_Å3_per_atom": 15.49, "density_g_per_cm3": 5.26, "formation_energy_eV_per_atom": -2.396, "band_gap_eV": 0.79, "least_direct_gap_eV": 0.79, "magnetic_order": "ferrimagnetic", "net_spin_moment_μB_per_formula_unit": 0.0, "largest_atomic_spin_moment_μB": 0.93}, "structure": {"cell": {"a": 22.866, "b": 10.076, "c": 14.8, "beta": 130.24}, "sites": [["Ce", "4c", 0.0093, 0, 0.3846], ["Ce", "4c", 0.0144, 0.0041, 0.8893], ["Ce", "4c", 0.1773, 0.4412, 0.0527], ["Ce", "4c", 0.1791, 0.4251, 0.5533], ["Ce", "4c", 0.1894, 0.4672, 0.3143], ["Ce", "4c", 0.1927, 0.4676, 0.8176], ["Ga", "2a", 0, 0.4413, 0], ["Ga", "2b", 0, 0.4448, 0.5], ["Ga", "4c", 0.0002, 0.4426, 0.2518], ["Ga", "4c", 0.0942, 0.7289, 0.0957], ["Ga", "4c", 0.0943, 0.7289, 0.3457], ["Ga", "4c", 0.0958, 0.7284, 0.5952], ["Ga", "4c", 0.0957, 0.7276, 0.844], ["Ge", "4c", 0.166, 0.1321, 0.4206], ["Ge", "4c", 0.1664, 0.1349, 0.6598], ["Ge", "4c", 0.1665, 0.1334, 0.1621], ["Ge", "4c", 0.1672, 0.1362, 0.9241], ["O", "2a", 0, 0.8126, 0], ["O", "2b", 0, 0.8083, 0.5], ["O", "4c", 0.0011, 0.81, 0.7497], ["O", "4c", 0.0788, 0.0554, 0.3143], ["O", "4c", 0.0793, 0.0596, 0.1004], ["O", "4c", 0.0802, 0.0559, 0.594], ["O", "4c", 0.0811, 0.0605, 0.8114], ["O", "4c", 0.0873, 0.5455, 0.0896], ["O", "4c", 0.0884, 0.5451, 0.3399], ["O", "4c", 0.0879, 0.5447, 0.8348], ["O", "4c", 0.0889, 0.5454, 0.5879], ["O", "4c", 0.1642, 0.1122, 0.0402], ["O", "4c", 0.1704, 0.1528, 0.5444], ["O", "4c", 0.1705, 0.2991, 0.3972], ["O", "4c", 0.171, 0.3015, 0.6926], ["O", "4c", 0.1718, 0.3029, 0.1845], ["O", "4c", 0.1736, 0.305, 0.9121], ["O", "4c", 0.2472, 0.038, 0.4806], ["O", "4c", 0.2479, 0.0417, 0.268], ["O", "4c", 0.2475, 0.0418, 0.7625], ["O", "4c", 0.2493, 0.047, 0.9813], ["S", "4c", 0.0077, 0.315, 0.3836], ["S", "4c", 0.0094, 0.3162, 0.8836], ["S", "4c", 0.1544, 0.8088, 0.5292], ["S", "4c", 0.1557, 0.7951, 0.0309], ["S", "4c", 0.1608, 0.7822, 0.2868], ["S", "4c", 0.1641, 0.7812, 0.7882]], "relaxed_in": "r²SCAN+D4", "starting_structure": "a measured one, from a paper's table", "before_relaxation": {"space_group": "P-62c", "cell": {"a": 10.099, "c": 7.474}, "sites": [["Ce", "6h", 0.0232, 0.3805, 0.25], ["Ga", "6g", 0.8097, 0, 0], ["Ge", "4f", "1/3", "2/3", 0.0131], ["O", "2c", "1/3", "2/3", 0.25], ["O", "6g", 0.177, 0, 0], ["O", "12i", 0.1599, 0.5038, 0.5337], ["S", "6h", 0.014, 0.6902, 0.25]]}}, "notes_on_the_results": {"notes": ["Relaxed Ce₃Ga₃Ge₂O₁₀S₃: space group C2, 84 atoms in the primitive cell, 15.49 Å³ per atom, 5.26 g/cm³", "The crystal began in space group P-62c with 42 atoms in the primitive cell, and lost some of that symmetry.", "Neighbours: Ce1 and Ce3 have 6 O at 2.30 to 2.68 Å and 2 S at 3.17 to 3.20 Å [more O from 3.21 Å]. Ce2, Ce4 and Ce6 have 7 O at 2.30 to 2.89 Å and 2 S at 3.14 to 3.24 Å [1 more S at 3.79 to 3.89 Å]. Ce5 has 7 O (6 at 2.29 to 2.69 and 1 at 3.08 Å) and 2 S at 3.16 and 3.21 Å [1 more S at 3.79 Å]. Ga1, Ga2, Ga3, Ga4, Ga5, Ga6 and Ga7 have 2 O at 1.85 to 1.86 Å (111 to 114° apart) and 2 S at 2.25 to 2.26 Å [GaO₂S₂ tetrahedron, angles 105 to 114°]. Ge1, Ge2, Ge3 and Ge4 have 4 O at 1.73 to 1.78 Å [GeO₄, with angles of 97 to 117°]. O1, O2, O3, O8, O9, O10 and O11 have 2 Ga at 1.85 to 1.86 Å (126 to 129° apart) and 2 Ce at 2.66 to 2.72 Å. O4, O5, O6, O7, O14, O15, O16, O17, O18, O19, O20 and O21 have 1 Ge at 1.73 to 1.74 Å and 2 Ce at 2.29 to 2.53 Å. O12 has 2 Ge at 1.78 Å (165° apart) and 2 Ce at 2.83 and 2.89 Å. O13 has 2 Ge at 1.78 Å (167° apart) and 2 Ce at 2.75 and 3.08 Å. S1, S2, S3, S4, S5 and S6 have 2 Ga at 2.25 to 2.26 Å (109 to 112° apart) and 2 Ce at 3.14 to 3.24 Å. The shortest Ga–Ga distance is 3.29 Å, Ce–Ge 3.42 Å, Ge–Ge 3.53 Å, Ce–Ga 3.60 Å and Ce–Ce 3.71 Å.", "Formation energy: −2.396 eV per atom, from fcc Ce (space group Fm-3m), α-Ga (space group Cmce), Ge (space group Fd-3m), O₂ molecules and orthorhombic S₈ (space group Fddd).", "Magnetism: undecided, since the states that were compared may fill their orbitals differently. The results here are for the one that ends lowest, which is ferrimagnetic, with no net moment. Its opposed Ce moments are equal, as in an antiferromagnet, and it counts as ferrimagnetic only because no symmetry relates their sites. Spins are parallel out to 3.71 Å, and opposed in all of the Ce3–Ce6 pairs at 3.73 Å and in none of the Ce2–Ce2 pairs at 3.73 Å. The moments within atomic spheres, whose radii are about 0.4 of each atom's shortest bond and so grow with it, are Ce1 0.93, Ce2 0.93, Ce4 −0.93, Ce3 −0.93, Ce5 −0.93, Ce6 0.93 μB.", "This is the lowest state found from 16 collinear starts. On the structure relaxed from parallel spins, rougher runs with fewer k-points give the states these energies in meV per Ce, by the share of Ce–Ce pairs that are opposed: half at 3.73 Å and 2/3 at 5.22 Å, −166; half at 3.73 Å and none at 5.22 Å, −165; all at 3.73 Å and 2/3 at 5.22 Å, −142; all at 3.73 Å and none at 5.22 Å, −142; parallel, 0. The order that ends lowest has 1/3 at 3.73 Å and 2/3 at 5.22 Å opposed. With each relaxed and with the full k-points, this state lies 42 meV per Ce below parallel spins. The list leaves out further states, from −127 up.", "In our runs on such 4f spins, the parallel order and the best opposed one mostly lie within a few meV, so a difference this large probably comes from another filling of the 4f orbitals. It isn't counted as a coupling of the spins, and the order is in doubt.", "Band gap (r²SCAN+D4): 0.79 eV, direct, at Γ. Both edges belong to the spin of the positive moments. The valence bands are as high at the zone-boundary point k = (0.5, 0.5, 0), to within 0.01 eV. Here k is in the reciprocal axes of the conventional cell."], "on_the_method": {"caveats": ["In our runs on such 4f spins, the parallel order and the best opposed one mostly lie within a few meV, so a difference this large probably comes from another filling of the 4f orbitals. It isn't counted as a coupling of the spins, and the order is in doubt."]}}, "run_times": {"this_calculation": ["The learned potential PET-MAD, first guess at the structure, which DFT may not use (42 atoms): 15 s on 4 vCPUs (AMD EPYC).", "r²SCAN+D4 single point, 19 runs (spin-polarised): from 60 s to 30 min (both of those: 42 atoms, 36 k-points, light settings) on 16 vCPUs, summing to 2.7 h.", "r²SCAN+D4 single point (42 atoms, 36 k-points, light settings): 3.4 min on 4 vCPUs (Intel Xeon).", "r²SCAN+D4 single point, 3 runs (84 atoms, spin-polarised): from 12 min (32 k-points, light settings) to 47 min (36 k-points) on 32 vCPUs (AMD EPYC), summing to 1.7 h.", "r²SCAN+D4 relaxation, 4 runs (42 atoms, spin-polarised): from 5.3 min (36 k-points, 7 steps) to 14 min (80 k-points, 8 steps) on 16 vCPUs (AMD EPYC), summing to 38 min.", "r²SCAN+D4 relaxation (84 atoms, 3×3×3 k-mesh, spin-polarised, 16 steps): 4.0 h on 32 vCPUs (AMD EPYC).", "r²SCAN+D4 single point, with its SCF unconverged, 4 runs (spin-polarised): from 5.0 min (42 atoms, 36 k-points, light settings) to 52 min (84 atoms, 36 k-points) on 16 vCPUs, summing to 1.8 h.", "r²SCAN+D4 relaxation, with its SCF unconverged (84 atoms, 3×3×3 k-mesh, spin-polarised): 41 min on 16 vCPUs (Intel Xeon).", "r²SCAN+D4 single point with band energies, with its SCF unconverged, 2 runs (84 atoms, 36 k-points, spin-polarised): 48 min (bands at 14 k-points) and 74 min (bands at 47 k-points) on 16 vCPUs (Intel Xeon).", "r²SCAN+D4 single point with band energies, 2 runs (84 atoms, 36 k-points, spin-polarised): 73 min (bands at 47 k-points) and 2.4 h (bands at 14 k-points) on 16 vCPUs.", "Together these used 365 vCPU-hours."]}}